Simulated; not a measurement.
{"formula": "W3MoS8", "space_group": "P-6m2", "property": "point defect", "of": {"defect": "S vacancy", "site": ["S", "2h", "1/3", "2/3", 0.4376]}, "method": {"name": "r²SCAN+rVV10 supercell at one k-point, searched from several starting structures in PBEsol, corrected for its size, and set against HSE06's band edges", "program": "VASP 6.6.1, with our DFT code for the band edges and the permittivity, and pydefect 0.10.1 for the correction", "known_error": "Seven anion vacancies' levels were 0.6 eV from measured ones on average; formation energies were 0.5 eV off for Schottky and Frenkel pairs, nearly all in halides, and a like calculation of neutral oxygen vacancies was 0.8 eV off."}, "caution": "Some of these results are doubtful; see the notes after them.", "values": {"host_band_gap_eV": 1.31, "stable_charges": [0, -1], "transition_levels": [{"charges": "0/-1", "above_valence_band_eV": 0.89, "below_conduction_band_eV": 0.42}], "formation_energy_with_fermi_level_at_valence_band_top_eV": {"0": 1.77, "-1": 2.67}, "formation_energy_with_fermi_level_in_mid_gap_eV": 1.77, "growth_for_these_energies": {"favours_the_defect": "most", "chemical_potentials_from_elements_at_0_K_eV": {"S": -1.38}, "in_equilibrium_with": ["elemental W", "solid MoS₂ from the Materials Project"]}, "opposite_growth": {"chemical_potentials_from_elements_at_0_K_eV": {"S": 0.0}, "in_equilibrium_with": ["elemental S"], "adds_to_formation_energy_eV": 1.37}, "unpaired_electrons": {"0": 0, "-1": 1}, "capture_of_a_carrier": {"charge_before": -1, "captures": "hole", "zero_phonon_line_eV": 0.89, "relaxation_energy_eV": 0.06, "mean_phonon_energy_meV": null, "huang_rhys_factor": null, "classical_barrier_to_nonradiative_capture_eV": null, "emission_peak_if_radiative_eV": 0.83, "emission_width_at_300_K_eV": 0.13}}, "structure": {"cell": {"a": 3.171, "c": 24.954}, "sites": [["W", "1a", 0, 0, 0], ["W", "2h", "1/3", "2/3", 0.2503], ["Mo", "1b", 0, 0, 0.5], ["S", "2g", 0, 0, 0.1876], ["S", "2g", 0, 0, 0.3129], ["S", "2h", "1/3", "2/3", 0.0626], ["S", "2h", "1/3", "2/3", 0.4376]], "relaxed_in": "r²SCAN+rVV10", "starting_structure": "a calculated one from the Alexandria database"}, "ground_state": {"method": "r²SCAN+rVV10", "program": "our DFT code", "energy_above_hull_meV_per_atom": 0, "magnetic_order": "none"}, "notes_on_the_results": {"notes": ["Charges from +2 to −2 were calculated, in a supercell of 108 atoms whose images lie 9.5 Å apart. There, at one mean-value k-point, away from Γ, VASP relaxed eleven defect structures with PBEsol, and then, with r²SCAN+rVV10, the best at each charge that the defect held. A relaxation stops, often at its first step in the second functional, once it is predicted to gain under 4 meV more in the first or 8 meV in the second, and that gain is counted. One that runs out of steps may have up to 50 meV left. The size correction (after Kumagai and Oba) uses a static permittivity taken as 5.5 to 13.7 by axis. In our DFT code's perturbation theory with r²SCAN a polar vibration is too near zero in frequency to fix the permittivity, and that vibration is taken as real and very soft. Of three sites it is on the one that is lowest at a charge of +2, by 0.19 and 0.21 eV in PBEsol. Its other charges were started only there, and on another site its levels may differ. Of the four sites that S has, only three were calculated.", "Aligned by the mean electrostatic potential, HSE06's valence-band top lies 0.24 eV below r²SCAN+rVV10's, and its conduction-band bottom 0.09 eV above r²SCAN+rVV10's, whose gap is 0.99 eV with the supercell's settings. These values leave out spin–orbit coupling, which narrows the ground state's gap by 0.02 eV. Unless it is said below, a deep level stays put while those edges move, so its depth changes by that edge's shift.", "At a charge of 0, its 3 nearest Mo (at first 2.40 Å away) move by under 0.05 Å on average. At a charge of −1, with one unpaired electron and 77% of the atoms' spin on two Mo, its 3 nearest Mo (at first 2.40 Å away) move by under 0.05 Å on average.", "At a charge of −1 the defect can capture a hole from the valence-band top, which frees 0.89 eV. The atoms then move, by 1.1 amu^½ Å in mass-weighted distance, and give 0.06 eV to phonons, so the emission peaks at 0.83 eV. They relax too little within the cell for the phonons' energy to be told from noise, but by a classical estimate the band is 0.13 eV wide at half its height at 300 K. As it came, that energy is 30 meV, for a Huang–Rhys factor of 2.0, which is only for information. The two states' parabolas cross 2.8 eV up, which is the classical barrier to capture without light. Any error in HSE06's gap passes into these energies. With so little relaxation the barrier can't be told from noise either. In our tests in GaN, this method's emission peaks were 0.15 to 0.9 eV too low.", "These further numbers aren't settled. A state at a charge of −2 isn't counted, since a carrier is too loosely held for this method to be trusted on its energy. If it is counted, then by r²SCAN+rVV10's own states, at 0, −1 and −2, (−1/−2) lies 0.06 eV below the conduction-band bottom. A carrier in a wide orbital is counted from its band edge there, and moves with it from r²SCAN to HSE06. The energy of so spread an electron depends on the cell. At its one k-point, the perfect crystal's lowest empty level lies 0.31 eV above the conduction-band bottom.", "The remaining notes are on the crystal's structure and ground state.", "The crystal's relaxation began in space group P3m1 with 12 atoms in the primitive cell, and ended within 0.03 Å of the higher symmetry of space group P-6m2.", "At its size, the gap in r²SCAN+rVV10 is typically 20 to 40% too narrow, by our tests, and can be under half the real one."]}, "run_times": {"this_property": ["Our DFT code, r²SCAN single point, 2 runs (12 atoms): 5 s (49 k-points) and 11 s (288 k-points) on 4 vCPUs (AMD EPYC).", "Our DFT code, r²SCAN single point with band energies (12 atoms, 200 k-points, bands at 91 k-points): 14 s on 16 vCPUs (AMD EPYC).", "Our DFT code, r²SCAN single point with band energies, 2 runs (12 atoms): 11 s (200 k-points, bands at 13 k-points) and 15 s (162 k-points, bands at 4 k-points) on 4 vCPUs (AMD EPYC).", "Our DFT code, HSE06 single point with band energies (12 atoms, 162 k-points, bands at 1 k-point): 70 s on 16 vCPUs (AMD EPYC).", "Our DFT code, HSE06 single point (12 atoms, 162 k-points): 68 s on 16 vCPUs (AMD EPYC).", "Our DFT code, r²SCAN DFPT Γ-point phonons, permittivity and Born charges with their ground state (12 atoms, 162 k-points, further k-points of its own for the field's response): 60 s on 16 vCPUs (AMD EPYC).", "pydefect, finite-size charge corrections, 12 runs: 2 to 6 s each on 4 vCPUs, summing to 36 s.", "Its runs, timed or not, include those on the perfect crystal, and any on an element, but not those behind its hull of competing phases."]}}